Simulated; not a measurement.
{"formula": "AuGaTe2", "space_group": "P1", "property": "Bader charges", "method": {"name": "r²SCAN+rVV10, with Bader's analysis of the density", "program": "our DFT code", "known_error": "In our tests on over 100 crystals, our DFT code's and VASP's mean charges of an element differed by 0.01 e in the median, and by about 0.3 e at most, in perchlorates, where our DFT code's match a calculation with all the electrons."}, "notes": ["Sites are numbered by element in the order of the structure's list, and are given only where an element's atoms differ by 0.05 e or more.", "A Bader charge is not an oxidation state: in a salt it's usually smaller, and in an alloy it also counts how the atoms share the space.", "Our own script averages the atoms' charges, and gives any maximum of the density on a bond between two like atoms of a non-metal or metalloid to those atoms.", "The values leave out spin–orbit coupling.", "The remaining notes are on the crystal's structure and ground state.", "Without spin–orbit coupling, a narrow gap in r²SCAN+rVV10 of a compound of Sb, Te, Hg or Tl can be too wide as well as too narrow."], "caution": "The crystal's structure or ground state is in some doubt; see the notes after the results.", "values": {"mean_charges_e": {"Au": -0.34, "Ga": 0.71, "Te": -0.19}, "charges_of_unlike_sites_e": {"Ga1": 0.67, "Ga2": 0.75, "Te1": -0.04, "Te2": -0.15, "Te3": -0.15, "Te4": -0.4}, "mean_basin_volumes_Å3": {"Au": 26.5, "Ga": 16.2, "Te": 37.3}}, "structure": {"cell": {"a": 4.339, "b": 7.494, "c": 8.148, "alpha": 114.55, "beta": 98.87, "gamma": 94.81}, "sites": [["Au", "1a", 0, 0, 0], ["Au", "1a", -0.0051, 0.6464, 0.3118], ["Ga", "1a", 0.4771, 0.0214, 0.6242], ["Ga", "1a", 0.7365, 0.8758, 0.1937], ["Te", "1a", 0.1836, 0.6714, 0.0155], ["Te", "1a", 0.5369, 0.2065, 0.9801], ["Te", "1a", 0.565, 0.6464, 0.5158], ["Te", "1a", 0.9461, 0.1784, 0.5156]], "relaxed_in": "r²SCAN+rVV10", "starting_structure": "a calculated one from the Alexandria database"}, "ground_state": {"method": "r²SCAN+rVV10", "program": "our DFT code", "energy_above_hull_meV_per_atom": 66, "magnetic_order": "none"}, "notes_on_the_results": {"notes": ["The remaining notes are on the crystal's structure and ground state.", "Another structure of this formula, one built by analogy with a form of AuAlTe₂, in space group Ibam, lies 63 meV per atom below the crystal."]}, "run_times": {"this_property": ["Our DFT code, r²SCAN+rVV10 single point with Bader charges (8 atoms, 200 k-points): 36 s on 16 vCPUs (Intel Xeon)."]}}